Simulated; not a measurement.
{"property": "core-level binding energies and their shifts (XPS)", "surface": "α-cristobalite SiO₂(101) with 4.9 single silanols per nm²", "species": "SiMe3(NC4H8) (trimethyl(pyrrolidino)silane), adsorbed whole. No atom of it is within bonding distance of the surface. It accepts 1 hydrogen bond.", "structure_from": "r²SCAN+rVV10 in our DFT code relaxed it, after a search with a learned potential. It's the lowest structure found in which the adsorbate stays whole, and its reactions, which may lead lower, weren't searched for. In that functional it lies at -1.08 eV from the clean slab and the free adsorbate.", "series": ["Core levels after adsorption of trimethylsilyl compounds, Me3SiX, on α-cristobalite SiO₂(101) with 4.9 single silanols per nm², changing the group X", "Core levels after adsorption of SiMe3(NC4H8) on hydroxylated crystalline oxides, changing the oxide", "Core levels after adsorption of SiMe3(NC4H8) on the metals, nitrides and oxides that meet in selective deposition, changing the surface"], "slab": "The slab was cut from the bulk crystal, with two sheets of tetrahedra. Its lowest layers are held at the bulk's places, and their cut bonds are capped with H. Its top was annealed with the learned potential PET-MAD-S 1.6, and r²SCAN+rVV10 then chose among several forms. Here its cell has 64 O, 33 Si, 33 H, 7 C and N in all, on 1.63 nm², which makes 0.61 of the added species per nm².", "definition": "A binding energy is the energy that takes one electron out of that atom's core shell, with the other electrons relaxed and the nuclei held, as in the main line of an X-ray photoelectron spectrum (XPS). It counts from the clean face's vacuum level, with the substrate's own lines held where they are on the clean face, as spectra are aligned in practice. A measured spectrum counts from the sample's Fermi level, and so lies several eV lower, so it's the distances between the lines here, the substrate's included, that compare with one. A shift is this line less the other, so that a positive one is a higher binding energy. Its initial-state part is the change in the depth of the shell's Kohn–Sham level without a hole, and its final-state part is the rest, which is negative where the hole is better screened. Satellites, multiplets and vibrations are left out.", "method": "Plane-wave PAW DFT in VASP 6.6.1, in r²SCAN, HSE06 and PBEsol, all on that one structure, with a cutoff of 450 eV, real-space projectors, Gaussian smearing of 0.05 eV, the Γ point, and the Coulomb kernel cut off across the vacuum. The PAW files are O, Si_GW, H, C and N_GW. Each energy is the difference of two self-consistent total energies, with and without the hole (ΔSCF). The hole is spherical and has no spin, and the rest of the core is frozen. The runs have no spin. The electron leaves the slab. Our own classical correction turns the thin slab, with a hole in every cell, into a thick solid with one hole. It treats the hole as a charge in a layered dielectric (after Komsa and Pasquarello, Phys. Rev. Lett. 110, 095505, 2013), whose permittivity is the slab's own answer to a field in r²SCAN. With a hole the bands' fillings are held, with few or no empty bands, so VASP's warnings of too few bands and of their order are expected. The energy is minimised until a step gains under 3 meV, or for at most 16 steps (twice, if those still gain over 30), in PBEsol from the ground state's orbitals, and then in each other functional from the last one's. That aims at the state which grows out of the ground state, though where the hole pulls an empty level down, electrons can drift into it. Charges are Bader's, from critic2, and count the hole's own. They're only a rough guide to a shift, since a hole makes its atom's basin swell, and the border between two atoms of one element moves easily. So a species' gain of Bader electrons overstates what the hole draws from the slab, most of all where its atom is bonded to the surface. A bond here is a distance within about 0.4 Å of the sum of two covalent radii.", "scale": "The calculation gives only differences, so each functional is made to match one measured line of each element, which no shift depends on: Si 2p3/2 at 107.1 eV in SiH4 gas (our estimate from the 107.3 eV that Ozaki et al., 2016 give for Si 2p, which we take for the doublet's centre); N 1s at 405.52 eV in NH3 gas (as given by Jana and Herbert, 2023); C 1s at 290.84 eV in CH4 gas (as given by Wang and Chong, 2025); O 1s at 539.9 eV in H2O gas (as given by Ozaki et al., 2016).", "known_errors": "Our lab check was on OH, water and small molecules on oxides, half of them on TiO₂. r²SCAN missed 14 measured shifts between two lines of one element in one sample by 0.30 eV on average, or 11% of their mean size (HSE06 by 0.31 eV and PBEsol by 0.29 eV), and by 1.1 at most, and had the right sign in 14 of the 14 of 0.2 eV or more. It missed 4 distances between lines of unlike elements by 0.34 eV on average, or 0.16% (HSE06 by 0.26 eV and PBEsol by 0.53 eV), and by 0.5 at most. That met our own marks. It had no case like this one, with such a species on this sort of substrate, so these values' errors may be larger. On the molecules by which we chose the PAW files, r²SCAN's shifts differed on average from those of all-electron PySCF, whose whole core relaxes, by 0.18 eV for Si (7%; 6 molecules; 0.11 eV in the final-state part alone), 0.04 eV for N (1%; 8 molecules; 0.02 eV in the final-state part alone), 0.05 eV for C (1%; 10 molecules; 0.03 eV in the final-state part alone) and 0.03 eV for O (2%; 8 molecules; 0.05 eV in the final-state part alone). In tests on a few insulators and semiconductors, a line moved by 0.03 eV on average and 0.16 at most with the holes twice as far apart, at the same coverage (21 holes, in PBEsol); by 0.03 eV on average and 0.10 at most with a thicker slab (9 holes, in PBEsol); by 0.01 eV on average and 0.08 at most with a finer k-mesh (15 holes, in PBEsol); by 0.03 eV on average and 0.13 at most with a cutoff of 600 eV and exact projectors (9 holes, in r²SCAN). Between our thin slabs of one compound, the distance of the substrate's own lines from each other varies by up to about 0.4 eV (0.7 in SrTiO₃). No shift of a surface species from a free molecule was checked against measurements, and such a one also has the error of the face's vacuum level. The lines are for this coverage, and include the field of the species in the other cells. In three PBEsol tests outside metals, a quarter of the coverage moved a line by 0.14 to 0.37 eV, or 14 to 27% of the species' change to the vacuum level. A line also depends on its structure: bonds 0.02 Å shorter moved one molecule's Hf 4f by 0.22 eV.", "substrate": {"about": "Its own lines are of a hole on one atom near the clean slab's middle, which is only 4 Å under its outermost atoms, moved by their initial-state shifts to the mean of that element's atoms there.", "binding_energy_eV": {"Si 2p3/2": {"r²SCAN": 108.64, "HSE06": 108.69, "PBEsol": 108.4}, "O 1s": {"r²SCAN": 537.97, "HSE06": 537.95, "PBEsol": 537.94}}, "electronic_permittivity_in_the_slab's_middle_in_r²SCAN": 2.2, "change_of_the_vacuum_level_from_the_clean_face's_in_r²SCAN_eV": -0.57}, "lines": [{"line": "Si 2p3/2", "atom": "Si1", "which_is": "Si in SiMe3(NC4H8) (which has no bond to the surface), bonded to N and 3 C", "atoms_like_it_with_itself": 1, "bond_lengths_ang": {"N": [1.77], "C": [1.86, 1.86, 1.87]}, "height_over_the_clean_face's_outermost_heavy_atom_ang": 2.2, "binding_energy_eV": {"r²SCAN": 106.05, "HSE06": 106.06, "PBEsol": 106.01}, "shifts": [{"from": "the substrate's own line", "eV": {"r²SCAN": -2.6, "HSE06": -2.63, "PBEsol": -2.4}, "initial-state_part_in_r²SCAN_eV": -2.1, "final-state_part_in_r²SCAN_eV": -0.5}, {"from": "free SiMe3(NC4H8)'s Si bonded to N and 3 C", "eV": {"r²SCAN": 0.35, "HSE06": 0.34, "PBEsol": 0.3}, "initial-state_part_in_r²SCAN_eV": 0.96, "final-state_part_in_r²SCAN_eV": -0.61}], "in_r²SCAN": {"bader_charge_without_and_with_the_hole_e": [2.85, 2.09], "species'_gain_of_bader_electrons_with_the_hole": 0.06, "correction_for_the_hole's_images_already_included_eV": 2.29}}, {"line": "N 1s", "atom": "N2", "which_is": "N in SiMe3(NC4H8) (which has no bond to the surface), bonded to 2 C and Si", "atoms_like_it_with_itself": 1, "bond_lengths_ang": {"C": [1.49, 1.49], "Si": [1.77]}, "hydrogen_bonds": ["accepted from O, 1.52 Å from the H"], "height_over_the_clean_face's_outermost_heavy_atom_ang": 2.0, "binding_energy_eV": {"r²SCAN": 404.11, "HSE06": 404.16, "PBEsol": 404.25}, "shifts": [{"from": "free SiMe3(NC4H8)'s N bonded to 2 C and Si", "eV": {"r²SCAN": 0.77, "HSE06": 0.8, "PBEsol": 0.75}, "initial-state_part_in_r²SCAN_eV": 1.5, "final-state_part_in_r²SCAN_eV": -0.73}], "in_r²SCAN": {"bader_charge_without_and_with_the_hole_e": [-1.46, -1.3], "species'_gain_of_bader_electrons_with_the_hole": 0.11, "correction_for_the_hole's_images_already_included_eV": 2.29}}, {"line": "C 1s", "atom": "C3", "which_is": "C in SiMe3(NC4H8) (which has no bond to the surface), bonded to 3 H and Si", "atoms_like_it_with_itself": 3, "bond_lengths_ang": {"H": [1.09, 1.09, 1.09], "Si": [1.86]}, "height_over_the_clean_face's_outermost_heavy_atom_ang": 1.8, "binding_energy_eV": {"r²SCAN": 289.62, "HSE06": 289.64, "PBEsol": 289.62}, "shifts": [{"from": "free SiMe3(NC4H8)'s C bonded to 3 H and Si", "eV": {"r²SCAN": 0.05, "HSE06": 0.05, "PBEsol": 0.0}, "initial-state_part_in_r²SCAN_eV": 0.7, "final-state_part_in_r²SCAN_eV": -0.65}], "in_r²SCAN": {"bader_charge_without_and_with_the_hole_e": [-0.81, -1.42], "species'_gain_of_bader_electrons_with_the_hole": 0.05, "range_of_the_like_atoms'_initial-state_shifts_from_this_one_eV": [-0.06, 0.14], "correction_for_the_hole's_images_already_included_eV": 2.27}}, {"line": "C 1s", "atom": "C4", "which_is": "C in SiMe3(NC4H8) (which has no bond to the surface), bonded to 2 H, N and C", "atoms_like_it_with_itself": 2, "bond_lengths_ang": {"H": [1.09, 1.1], "N": [1.49], "C": [1.53]}, "height_over_the_clean_face's_outermost_heavy_atom_ang": 2.1, "binding_energy_eV": {"r²SCAN": 291.21, "HSE06": 291.25, "PBEsol": 291.2}, "shifts": [{"from": "free SiMe3(NC4H8)'s C bonded to 2 H, N and C", "eV": {"r²SCAN": 0.2, "HSE06": 0.21, "PBEsol": 0.15}, "initial-state_part_in_r²SCAN_eV": 0.86, "final-state_part_in_r²SCAN_eV": -0.66}], "in_r²SCAN": {"bader_charge_without_and_with_the_hole_e": [0.29, -0.77], "species'_gain_of_bader_electrons_with_the_hole": 0.06, "correction_for_the_hole's_images_already_included_eV": 2.29}}, {"line": "C 1s", "atom": "C5", "which_is": "C in SiMe3(NC4H8) (which has no bond to the surface), bonded to 2 H and 2 C", "atoms_like_it_with_itself": 2, "bond_lengths_ang": {"H": [1.09, 1.09], "C": [1.52, 1.53]}, "height_over_the_clean_face's_outermost_heavy_atom_ang": 2.7, "binding_energy_eV": {"r²SCAN": 290.38, "HSE06": 290.4, "PBEsol": 290.41}, "shifts": [{"from": "free SiMe3(NC4H8)'s C bonded to 2 H and 2 C", "eV": {"r²SCAN": -0.03, "HSE06": -0.02, "PBEsol": -0.07}, "initial-state_part_in_r²SCAN_eV": 0.55, "final-state_part_in_r²SCAN_eV": -0.58}], "in_r²SCAN": {"bader_charge_without_and_with_the_hole_e": [0.05, -1.08], "species'_gain_of_bader_electrons_with_the_hole": 0.05, "range_of_the_like_atoms'_initial-state_shifts_from_this_one_eV": [0.0, 0.15], "correction_for_the_hole's_images_already_included_eV": 2.33}}], "agreement_of_the_functionals": {"shifts_whose_sign_they_agree_on": 4, "shifts_whose_sign_they_disagree_on": 0, "other_shifts_within_0.1_eV_of_zero_in_one_or_more": 2, "their_mean_span": "0.08 eV, or 12% of the shifts' mean size"}, "clean_face's_top_atoms'_binding_energies_in_r²SCAN_eV": ["Si bonded to 4 O, 1.4 Å deep: 108.74", "Si bonded to 4 O, 1.8 Å deep: 108.64", "Si bonded to 4 O, 2.3 Å deep: 108.73", "Si bonded to 4 O, 2.9 Å deep: 108.63"], "structure": {"about": "In Å, with z along the outward normal. The atoms with lines are numbered, and the rest of the species and the slab's nearest atoms follow.", "cell_ang": [[12.857, 0.0, 0.0], [-2.052, 12.692, 0.0], [0.0, 0.0, 23.0]], "atoms": ["Si1 0.00 0.00 0.00", "N2 1.63 0.64 -0.23", "C3 -1.17 1.38 -0.44", "C4 2.79 -0.30 -0.11", "C5 3.50 1.93 0.45", "H -0.93 1.79 -1.43", "H -2.20 1.02 -0.48", "H -1.13 2.20 0.28", "C -0.19 -1.46 -1.13", "H -0.04 -1.19 -2.18", "H 0.50 -2.27 -0.88", "H -1.21 -1.86 -1.05", "C -0.23 -0.53 1.78", "H -1.23 -0.95 1.92", "H 0.48 -1.30 2.07", "H -0.13 0.31 2.47", "C 3.86 0.47 0.68", "C 1.98 1.89 0.49", "H 3.92 2.60 1.20", "H 3.84 2.25 -0.53", "H 4.87 0.22 0.35", "H 3.79 0.22 1.74", "H 3.14 -0.56 -1.11", "H 2.50 -1.23 0.39", "H 1.62 1.86 1.53", "H 1.51 2.75 0.01", "H 1.73 1.11 -1.68", "H 1.85 3.62 -2.28", "O 5.60 1.51 -2.17", "O 1.88 1.53 -2.63", "H 5.43 0.56 -2.19", "O 0.30 0.22 -4.39", "H -3.55 -2.62 -2.17", "O -1.04 2.41 -4.11", "H -0.67 4.48 -2.24", "O 1.52 -3.11 -3.54", "O -3.77 -1.68 -2.22", "O -2.19 0.06 -3.55", "O 2.63 -0.71 -3.97", "O 1.64 4.57 -2.26", "O -1.06 -3.26 -3.99", "O -0.08 -4.85 -2.21", "O -1.59 4.51 -2.56", "Si 1.80 0.69 -4.00", "O 5.77 -1.78 -2.54", "Si -1.17 0.85 -4.53", "Si 0.26 -4.12 -3.63", "Si -1.84 3.81 -4.01", "Si -3.46 -0.94 -3.63", "H -2.40 -4.99 -2.23"]}, "run_times": ["the ground state of a slab in VASP, in PBEsol and then r²SCAN and then HSE06, with its answer to a field (138 atoms): 1,881 s on 16 vCPUs (AMD EPYC).", "a core hole of a slab in VASP, in PBEsol and then r²SCAN and then HSE06, 5 runs (138 atoms): 716 to 933 s each on 16 vCPUs (AMD EPYC, Intel Xeon)."]}